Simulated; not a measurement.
{"formula": "C3H5ClN2O", "space_group": "P2_1/c", "property": "electric field gradients and quadrupole couplings", "method": {"name": "r²SCAN+rVV10", "program": "dft", "known_error": "In our tests on 74 crystals, 83 quadrupole couplings of various elements lay typically 10% from the measured ones, and within 25% four times in five, though small ones can be far off."}, "notes": ["The gradients are for atoms at rest. Vzz is the tensor's principal value of largest size. A coupling is the size of eQVzz/h, for the isotope's tabulated quadrupole moment Q (Stone, IAEA, INDC(NDS)-0833, 2021). A site's number counts its element's sites in the structure's order.", "Our tests had no ²H, and no ¹⁴N in a molecule. Where water or a CH₃, NH₃ or NH₄ group turns, a measured coupling is an average, and can be far smaller.", "The remaining notes are on the crystal's structure and ground state.", "In a crystal of molecules, the gap in r²SCAN+rVV10 was typically 35 to 45% narrower than by G₀W₀ in our tests."], "caution": "Some of these results are doubtful; see the notes after them.", "values": {"sites": {"C1": {"Vzz_1e21_V_per_m2": -2.05, "asymmetry": 0.26}, "C2": {"Vzz_1e21_V_per_m2": -2.68, "asymmetry": 0.56}, "C3": {"Vzz_1e21_V_per_m2": -2.52, "asymmetry": 0.23}, "H1": {"Vzz_1e21_V_per_m2": 2.23, "asymmetry": 0.28, "isotope": "2H", "quadrupole_coupling_size_MHz": 0.154, "highest_NQR_line_MHz": 0.126}, "H2": {"Vzz_1e21_V_per_m2": 2.81, "asymmetry": 0.1, "isotope": "2H", "quadrupole_coupling_size_MHz": 0.194, "highest_NQR_line_MHz": 0.15}, "H3": {"Vzz_1e21_V_per_m2": 2.84, "asymmetry": 0.08, "isotope": "2H", "quadrupole_coupling_size_MHz": 0.196, "highest_NQR_line_MHz": 0.151}, "H4": {"Vzz_1e21_V_per_m2": 2.98, "asymmetry": 0.11, "isotope": "2H", "quadrupole_coupling_size_MHz": 0.206, "highest_NQR_line_MHz": 0.16}, "H5": {"Vzz_1e21_V_per_m2": 2.98, "asymmetry": 0.07, "isotope": "2H", "quadrupole_coupling_size_MHz": 0.206, "highest_NQR_line_MHz": 0.158}, "O": {"Vzz_1e21_V_per_m2": 25.9, "asymmetry": 0.7, "isotope": "17O", "quadrupole_coupling_size_MHz": 16.1, "highest_NQR_line_MHz": 4.46}, "N1": {"Vzz_1e21_V_per_m2": 7.64, "asymmetry": 0.95, "isotope": "14N", "quadrupole_coupling_size_MHz": 3.78, "highest_NQR_line_MHz": 3.73}, "N2": {"Vzz_1e21_V_per_m2": -3.49, "asymmetry": 0.74, "isotope": "14N", "quadrupole_coupling_size_MHz": 1.72, "highest_NQR_line_MHz": 1.61}, "Cl": {"Vzz_1e21_V_per_m2": 5.13, "asymmetry": 0.31, "Vzz_axis": "towards a neighbouring H", "isotope": "35Cl", "quadrupole_coupling_size_MHz": 10.1, "highest_NQR_line_MHz": 5.14}}}, "structure": {"cell": {"a": 4.178, "b": 10.614, "c": 11.509, "beta": 108.26}, "sites": [["C", "4e", 0.1194, 0.0765, 0.2067], ["C", "4e", 0.2203, 0.5523, 0.8673], ["C", "4e", 0.3637, 0.6022, 0.7863], ["H", "4e", 0.0515, 0.2054, 0.4055], ["H", "4e", 0.0174, 0.1523, 0.1438], ["H", "4e", 0.2112, 0.5838, 0.9551], ["H", "4e", 0.3713, 0.5374, 0.6133], ["H", "4e", 0.5001, 0.6885, 0.7893], ["O", "4e", 0.1119, 0.6354, 0.1366], ["N", "4e", 0.0719, 0.0581, 0.3147], ["N", "4e", 0.2998, 0.5208, 0.6895], ["Cl", "4e", 0.3987, 0.1788, 0.9805]], "relaxed_in": "r²SCAN+rVV10", "starting_structure": "a measured one from the Crystallography Open Database"}, "ground_state": {"method": "r²SCAN+rVV10", "program": "dft", "energy_above_hull_meV_per_atom": 346, "magnetic_order": "none"}, "notes_on_the_results": {"notes": ["By Löwdin's projections, Cl's p orbital along the axis of Vzz holds 1.81 electrons, and the two across it 1.94 each on average. These counts move charge from anions to cations, so they compare only between sites with like neighbours, and to about 0.03 electron. In our tests an imbalance of under 0.2 electron followed the gradient poorly.", "Where the asymmetry is near 1, Vzz's sign and axis say little."]}, "run_times": {"this_property": ["r²SCAN+rVV10 single point with electric field gradients (48 atoms, 90 k-points): 9 s on 16 vCPUs (AMD EPYC).", "r²SCAN+rVV10 single point (48 atoms, 90 k-points): 43 s on 16 vCPUs (Intel Xeon).", "Together these used 14 vCPU-minutes."]}}